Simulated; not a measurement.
{"formula": "BaIn2Bi", "space_group": "Cmcm", "property": "electric field gradients and quadrupole couplings", "method": {"name": "r²SCAN+rVV10", "program": "dft", "known_error": "In our tests on 74 crystals, 83 quadrupole couplings of various elements lay typically 10% from the measured ones, and within 25% four times in five, though small ones can be far off."}, "notes": ["The gradients are for atoms at rest. Vzz is the tensor's principal value of largest size. A coupling is the size of eQVzz/h, for the isotope's tabulated quadrupole moment Q (Stone, IAEA, INDC(NDS)-0833, 2021, and for Bi arXiv:2503.19488). A site's number counts its element's sites in the structure's order. The gradients are calculated with harder PAW data than usual, which can change the gradients at elements other than Bi by about a tenth.", "Spin–orbit coupling is left out, which can move the gradients at and beside In and Bi. In our tests it moved some heavy elements' by next to nothing, and Bi's in Bi₂Se₃ by over half.", "At Ba, In1 and In2, a coarser mesh of k-points may change the gradient by up to a quarter, or by 0.04 × 10²¹ V/m² where it is small."], "caution": "Some of these results are doubtful; see the notes after them.", "structure": {"cell": {"a": 4.832, "b": 20.876, "c": 5.37}, "sites": [["Ba", "4c", 0, 0.1007, 0.25], ["In", "4c", 0, 0.3208, 0.25], ["In", "4c", 0, 0.7418, 0.25], ["Bi", "4c", 0, 0.4614, 0.25]], "relaxed_in": "r²SCAN+rVV10", "starting_structure": "a calculated one from the Alexandria database"}, "values": {"sites": {"Ba": {"Vzz_1e21_V_per_m2": -0.84, "asymmetry": 0.2, "isotope": "137Ba", "quadrupole_coupling_size_MHz": 4.8, "highest_NQR_line_MHz": 2.42}, "In1": {"Vzz_1e21_V_per_m2": 2.13, "asymmetry": 0.2, "isotope": "115In", "quadrupole_coupling_size_MHz": 39.7, "highest_NQR_line_MHz": 6.59}, "In2": {"Vzz_1e21_V_per_m2": -7.39, "asymmetry": 0.92, "isotope": "115In", "quadrupole_coupling_size_MHz": 138, "highest_NQR_line_MHz": 21.3}, "Bi": {"Vzz_1e21_V_per_m2": -66.9, "asymmetry": 0.4, "Vzz_axis": "along a", "isotope": "209Bi", "quadrupole_coupling_size_MHz": 683, "highest_NQR_line_MHz": 112}}}, "ground_state": {"method": "r²SCAN+rVV10", "program": "dft", "energy_above_hull_meV_per_atom": 50, "magnetic_order": "none"}, "notes_on_the_results": {"notes": ["By Löwdin's projections, Bi's p orbital along the axis of Vzz holds 1.37 electrons, and the two across it 1.02 each on average. These counts move charge from anions to cations, so they compare only between sites with like neighbours, and to about 0.03 electron. In our tests such counts followed large changes of a gradient, but not always those of about 10%.", "Where the asymmetry is near 1, Vzz's sign and axis say little."]}, "run_times": {"this_property": ["r²SCAN+rVV10 single point with electric field gradients, 2 runs (8 atoms, 800 eV cutoff): 44 s (720 k-points) and 68 s (1,440 k-points) on 16 vCPUs (AMD EPYC).", "r²SCAN+rVV10 single point (8 atoms, 384 k-points): 15 s on 16 vCPUs (AMD EPYC).", "Together these used 34 vCPU-minutes."]}}